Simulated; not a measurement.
{"formula": "YMoGe3", "space_group": "P6_3/mmc", "property": "relaxed structure and formation energy", "method": {"name": "r²SCAN", "program": "dft", "known_error": "On alloys and other crystals with few anions or none in our tests, it missed measured formation enthalpies by 0.05 eV per atom and volumes by 1.5% on average. Its competing phases and elements may have used any of our builds. Put on one zero, their energies agreed within 0.13 meV per atom in nine of ten, but about one magnetic run in fifty ended in another state."}, "notes": ["A learned potential took the relaxation's first steps, and DFT finished it. No distortion of lower symmetry was looked for, except any that an order of spins or orbitals brings, so the crystal may be unstable against one.", "The hull is built from a list of measured and predicted phases of these elements, in the same method. Most of those were relaxed by a learned potential and then loosely by DFT, which in a few left the potential's cell as it was.", "In our tests the cohesive energies of 22 transition metals missed by 0.4 eV per atom on average, and a compound carries its elements' errors in proportion.", "The states at the Fermi level are averaged over about 0.1 eV.", "The formation energy is relative to hcp Y (ferromagnetic in r²SCAN, unlike the real metal; the moments lower that metal by about 40 meV per Y atom), bcc Mo and diamond Ge.", "Our list of phases has no other structure of this formula, so none was compared."], "values": {"formation_energy_eV_per_atom": -0.359, "energy_above_hull_meV_per_atom": 135, "cohesive_energy_eV_per_atom": 4.64, "band_gap_eV": 0.0, "states_at_fermi_level_per_eV_per_atom": 0.29, "unenhanced_sommerfeld_coefficient_mJ_per_K2_per_mol_of_atoms": 0.68, "density_g_per_cm3": 7.08, "volume_Å3_per_atom": 18.9, "magnetic_order": "none", "dimensions_of_bonding": 3, "is_polar": false, "nearest_neighbours_Å": {"Ge–Ge": 2.49, "Mo–Ge": 2.57, "Y–Ge": 3.12}, "neighbours": {"Y": "12 Ge (6 at 3.12 and 6 at 3.18 Å) [distorted anticuboctahedron]", "Mo": "6 Ge at 2.57 Å and 2 Mo at 2.83 Å", "Ge": "2 Ge at 2.49 Å, 2 Mo at 2.57 Å and 4 Y (2 at 3.12 and 2 at 3.18 Å)"}, "shortest_distances_of_other_pairs_Å": {"Y–Mo": 3.85}, "lowest_mixture_of_other_formulas": [{"formula": "MoGe2", "space_group": "Pnma", "share_of_atoms": 0.42, "formation_energy_eV_per_atom": -0.144, "structure_is_from": "the Materials Project"}, {"formula": "Y2Ge3", "space_group": "Fmmm", "share_of_atoms": 0.4, "formation_energy_eV_per_atom": -0.826, "structure_is_from": "our own calculations"}, {"formula": "Y2Mo3Ge4", "space_group": "Pnma", "share_of_atoms": 0.18, "formation_energy_eV_per_atom": -0.569, "structure_is_by_analogy": true}], "energy_above_that_mixture_meV_per_atom": 135}, "structure": {"cell": {"a": 6.206, "c": 5.667}, "sites": [["Y", "2c", "1/3", "2/3", 0.25], ["Mo", "2a", 0, 0, 0], ["Ge", "6h", 0.8002, 0.6004, 0.25]], "relaxed_in": "r²SCAN", "before_relaxation": {"source": "a guess, made by putting other elements into a structure that a learned potential had relaxed, and scaling its cell", "space_group": "P6_3/mmc", "cell": {"a": 6.228, "c": 5.657}, "sites": [["Y", "2c", "1/3", "2/3", 0.25], ["Mo", "2a", 0, 0, 0], ["Ge", "6h", 0.8022, 0.6044, 0.25]]}}, "notes_on_the_results": {"notes": ["No lower state came from starting with parallel or opposed spins. The first, coarse run had moments, which died in the relaxation.", "Its electrons could fill whole bands, but these overlap the next by at least 1.42 eV."]}, "run_times": {"relaxation_and_ground_state": ["The learned potential PET-MAD, first guess at the structure, which DFT may not use (10 atoms): 12 s on 4 vCPUs (AMD EPYC).", "r²SCAN single point, 8 runs: from 9 s (10 atoms, 6×6×6 k-mesh, light settings) to 56 s (20 atoms, 108 k-points, spin-polarised, light settings) on 4 vCPUs (AMD EPYC), summing to 2.5 min.", "r²SCAN single point, 3 runs (20 atoms, 108 k-points, spin-polarised, light settings): 14 to 24 s each on 16 vCPUs (AMD EPYC), summing to 54 s.", "r²SCAN relaxation, 2 runs (10 atoms, 252 k-points, spin-polarised, 5 steps): 12 to 13 s each on 16 vCPUs (AMD EPYC).", "r²SCAN single point with band energies (10 atoms, 7×7×7 k-mesh, bands at 132 k-points): 11 s on 16 vCPUs (AMD EPYC).", "Together these used 35 vCPU-minutes."]}}